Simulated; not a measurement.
{"formula": "AmSb", "space_group": "Fm-3m", "property": "relaxed structure and formation energy", "method": {"name": "r²SCAN+rVV10", "program": "dft", "known_error": "On compounds of Pa to Cm in our tests, with or without rVV10, it missed over 50 measured formation enthalpies by 0.07 to 0.08 eV per atom and 147 volumes by 2.2% on average."}, "notes": ["DFT took every step of the relaxation. No distortion of lower symmetry was looked for, except any that an order of spins or orbitals brings, so the crystal may be unstable against one.", "The values with spin–orbit coupling rest on a further run, with no atom moved and the spins started along c. All the others leave it out. With Pa to Cm we haven't tested the coupling's effect on the formation energy against measurement, and it can differ much between functionals and between programs.", "The hull is built from a list of measured and predicted phases of these elements, in the same method. Most of those were relaxed by a learned potential and then loosely by DFT, which in a few left the potential's cell as it was.", "In our tests the cohesive energies of Th to Cm missed by up to 1 eV per atom.", "The density takes Am's mass number as 243.", "The states at the Fermi level are averaged over about 0.1 eV.", "Nearly all the compounds of Am from which the hull is built are copies of like elements' compounds, so a missing competing phase is likelier than usual.", "A partly filled 5f shell has several states in r²SCAN, and a calculation can end in one that is up to 0.1 eV per atom above the lowest, with another gap and another ranking of the magnetic orders. In our tests, r²SCAN's volumes for metals with moments on americium ran from 4 to 15% too large. In our tests against measurement, r²SCAN bound trivalent americium too weakly, by about 0.8 eV for each Am atom, and tetravalent by 0.4. So it can make americium divalent where it really isn't.", "The moments on americium are the spins alone, without the orbital moment. In trivalent americium, the usual kind, the orbital moment cancels the spin, so americium may really have no moment.", "Americium has no stable isotope, so this crystal is radioactive.", "DFT can miss strong correlation in the 5f bands of americium, so the real states at the Fermi level may be quite different.", "r²SCAN+rVV10 can give a metal moments that are too large, or that the real one lacks, and can choose the wrong order."], "caution": "Some of these results are doubtful; see the notes after them.", "values": {"formation_energy_eV_per_atom": -0.979, "energy_above_hull_meV_per_atom": 42, "cohesive_energy_eV_per_atom": 3.69, "band_gap_eV": 0.0, "states_at_fermi_level_per_eV_per_atom": 1.18, "unenhanced_sommerfeld_coefficient_mJ_per_K2_per_mol_of_atoms": 2.78, "density_g_per_cm3": 9.5, "volume_Å3_per_atom": 31.87, "magnetic_order": "antiferromagnetic", "kind_of_order_is_decided_in_this_method": true, "net_moment_μB_per_formula_unit": 0.0, "formation_energy_with_spin_orbit_eV_per_atom": -1.021, "band_gap_with_spin_orbit_eV": 0.0, "states_at_fermi_level_with_spin_orbit_per_eV_per_atom": 1.74, "dimensions_of_bonding": 3, "is_polar": false, "nearest_neighbours_Å": {"Am–Sb": 3.17}, "neighbours": {"Am": "6 Sb at 3.17 Å [octahedron]", "Sb": "6 Am at 3.17 Å [octahedron]"}, "lowest_mixture_of_other_formulas": [{"formula": "Am4Sb3", "space_group": "I-43d", "share_of_atoms": 0.7, "formation_energy_eV_per_atom": -1.119, "structure_is_by_analogy": true}, {"formula": "AmSb2", "space_group": "Cmcm", "share_of_atoms": 0.3, "formation_energy_eV_per_atom": -0.791, "structure_is_by_analogy": true}], "energy_above_that_mixture_meV_per_atom": 42}, "measured": ["Measured at an unlisted temperature: a = 6.240 Å (Radiochemical and Radioanalytical Letters 20, 371, 1975; COD 1008975). The relaxed volume is 4.9% larger.", "Measured: volume 30.37 Å³/atom (diffraction)."], "structure": {"cell": {"a": 6.341}, "sites": [["Am", "4a", 0, 0, 0], ["Sb", "4b", 0.5, 0.5, 0.5]], "relaxed_in": "r²SCAN+rVV10", "before_relaxation": {"source": "a measured one from the Crystallography Open Database", "space_group": "Fm-3m", "cell": {"a": 6.24}, "sites": [["Am", "4a", 0, 0, 0], ["Sb", "4b", 0.5, 0.5, 0.5]]}}, "notes_on_the_results": {"notes": ["The formation energy is relative to double hcp Am (antiferromagnetic in r²SCAN+rVV10, unlike the real metal) and rhombohedral Sb.", "Another structure of this formula, one built by analogy with a form of PuSb, in space group P4/mmm, lies 3 meV per atom below the crystal, which counts as a tie, and its volume is about 13% smaller.", "The relaxed crystal is itself among the listed phases, and the Materials Project or the COD lists a sample in its space group.", "In its magnetic order, a distortion strains the crystal by up to 1.1%, which is averaged out in the structure that is given.", "Spin–orbit coupling's change in the states at the Fermi level is so large that it may come from a sharp peak in the density of states, and is then unreliable."]}, "run_times": {"relaxation_and_ground_state": ["r²SCAN+rVV10 single point, 6 runs (spin-polarised): from 6 s (2 atoms, 5×5×5 k-mesh) to 39 s (4 atoms, 864 k-points, light settings) on 4 vCPUs, summing to 1.8 min.", "r²SCAN+rVV10 single point (8 atoms, 432 k-points, spin-polarised, light settings): 24 s on 16 vCPUs (AMD EPYC).", "r²SCAN+rVV10 relaxation (2 atoms, 12×12×12 k-mesh, spin-polarised, 5 steps): 7 s on one H100 GPU.", "r²SCAN+rVV10 relaxation (2 atoms, 15×15×15 k-mesh, spin-polarised, 4 steps): 1.9 min on 4 vCPUs (Intel Xeon Platinum 8259CL).", "r²SCAN+rVV10 relaxation (4 atoms, 1,728 k-points, spin-polarised, 5 steps): 62 s on 16 vCPUs (AMD EPYC).", "r²SCAN+rVV10 single point with band energies (4 atoms, 1,728 k-points, bands at 180 k-points, spin-polarised): 27 s on 16 vCPUs (AMD EPYC).", "r²SCAN+rVV10 single point with density of states (4 atoms, 1,323 k-points, spin-polarised): 17 s on 16 vCPUs (AMD EPYC).", "r²SCAN+rVV10+SOC single point with density of states (4 atoms, 1,323 k-points): 5.5 min on 16 vCPUs (AMD EPYC).", "Together these used 2.3 vCPU-hours and 7 s of an H100."]}}